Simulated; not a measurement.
{"formula": "Na3BiO(OH)4·2H2O", "space_group": "P-1", "property": "spin–orbit splittings at the band edges", "method": {"name": "r²SCAN with spin–orbit coupling", "program": "dft", "known_error": "In our tests on 11 semiconductors with no atom heavier than tellurium, r²SCAN's split-off energies were typically 5% under the measured ones (in Carrier and Wei, arXiv:cond-mat/0403409), while its gaps are usually too narrow, and its spin splittings have had only one test against measurement (Sakano et al., arXiv:1205.3005)."}, "notes": ["The bands, and so the gap, were made self-consistent with spin–orbit coupling, with no atom moved.", "The crystal has an inversion, which with time reversal keeps every level twofold, so no band's spins are split.", "Coordinates of k are in the reciprocal axes of the conventional cell.", "The remaining notes are on the crystal's structure and ground state.", "Without spin–orbit coupling, a wide gap in r²SCAN+rVV10 of an oxide of Bi is typically within about 10% of the measured edge of absorption.", "With spin–orbit coupling a gap in r²SCAN+rVV10 is usually too narrow, so it needn't be nearer the real one than the gap without."], "values": {"r²SCAN_gap_without_the_coupling_eV": 4.62, "r²SCAN_gap_with_the_coupling_eV": 4.27, "valence_top_at": "near k = (0.58, −0.25, 0)", "conduction_bottom_at": "near k = (0.02, −0.48, 0.29)", "valence_spin_splitting_meV": 0, "valence_spin_splitting_coefficient_α_eV_Å": 0, "conduction_spin_splitting_meV": 0, "conduction_spin_splitting_coefficient_α_eV_Å": 0}, "structure": {"cell": {"a": 6.748, "b": 7.412, "c": 8.024, "alpha": 90.73, "beta": 92.54, "gamma": 115.79}, "sites": [["Na", "2i", 0.0501, 0.3757, 0.3705], ["Na", "2i", 0.2069, 0.1154, 0.633], ["Na", "2i", 0.3075, 0.8616, 0.3584], ["Bi", "2i", 0.4644, 0.6109, 0.6796], ["O", "2i", 0.0886, 0.3772, 0.6565], ["O", "2i", 0.1297, 0.3889, 0.084], ["O", "2i", 0.1808, 0.1206, 0.3502], ["O", "2i", 0.255, 0.799, 0.0655], ["O", "2i", 0.257, 0.1195, 0.924], ["O", "2i", 0.3305, 0.8581, 0.6597], ["O", "2i", 0.431, 0.6226, 0.4217], ["H", "2i", -0.027, 0.3236, 0.0358], ["H", "2i", 0.0492, 0.352, 0.7712], ["H", "2i", 0.2482, 0.004, 0.9931], ["H", "2i", 0.1273, 0.0873, 0.2351], ["H", "2i", 0.1825, 0.5354, 0.0751], ["H", "2i", 0.2218, 0.2126, 0.9894], ["H", "2i", 0.3224, 0.8821, 0.7776], ["H", "2i", 0.404, 0.8161, 0.0514]], "relaxed_in": "r²SCAN+rVV10", "starting_structure": "a measured one from the Crystallography Open Database"}, "ground_state": {"method": "r²SCAN+rVV10", "program": "dft", "energy_above_hull_meV_per_atom": 0, "magnetic_order": "none"}, "notes_on_the_results": {"notes": ["Without the coupling, neither edge is a threefold level that lies clear of the other bands, so no split-off energy is given.", "The remaining notes are on the crystal's structure and ground state.", "Its volume ends 6% smaller than in the measured structure from which it began. The calculation leaves out thermal and zero-point expansion."]}, "run_times": {"this_property": ["r²SCAN single point, 2 runs (38 atoms): 4 s (36 k-points) and 17 s (120 k-points) on 16 vCPUs (AMD EPYC).", "r²SCAN single point with band energies, 3 runs (38 atoms, 36 k-points): from 8 s (bands at 15 k-points) to 17 s (bands at 132 k-points) on 16 vCPUs (AMD EPYC), summing to 38 s.", "r²SCAN+SOC single point with band energies (38 atoms, 36 k-points, with a search for the band edges over many further k-points): 25 s on 16 vCPUs (AMD EPYC).", "Together these used 22 vCPU-minutes."]}}